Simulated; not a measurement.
{"step": "Ti(C6H6)2* → Ti(C6H6)* + C6H6*", "abbreviations": {"C6H6": "benzene, C6H6"}, "face": "Ti₅Si₃(0001)", "about": "Part of a network of reactions for the thermal atomic layer deposition of Ti5Si3 on itself. The slab was cut from the crystal at rev-vdW-DF2's lattice (a = 7.444, c = 5.105 Å), and is 7.7 Å thick, with its lowest 53% of atoms held and Si and Ti outermost. In rev-vdW-DF2 it had the lowest surface energy of 13 endings of 3 low-index faces that aren't polar, each in its smallest cell, at chemical potentials midway between those of the film's equilibria with its two neighbouring solids. It's a magnet in rev-vdW-DF2, with up to 0.3 μB on an atom, and the learned potentials that proposed its structures take no spin. In rev-vdW-DF2's tests of this slab with Cl, CO and an adatom, a finer k-mesh than the energies' moved an energy of adsorption by up to 0.005 eV (0.2%), and more held layers by 0.08 eV (3.8%), where the percentages are of those energies' mean size. The moments lie in the slab's held underside, and the calculated crystal has none. They vary by a few μB a cell with the method and the k-mesh, at little cost in energy. r²SCAN+rVV10 would make the clean slab a stronger magnet, and 10 meV an atom lower than without spin, but that state isn't used.", "method": "Plane-wave PAW DFT in our DFT code. rev-vdW-DF2 made the structures and vibrations, from starts that learned potentials proposed, and r²SCAN+rVV10, optB88-vdW and RPBE are single points on those structures. optB88-vdW is close kin to rev-vdW-DF2, so their agreement shows little, and RPBE has no dispersion, so it binds large fragments too weakly. A star marks what is adsorbed. Each fragment is alone in its cell on a clean face, where a film that grows is crowded and rough. Energies are electronic, with no zero-point energy unless they say so. The slab is Ti54Si36, with its lowest 48 atoms held, in a cell of 1.44 nm² by 27.5 Å, with a dipole correction. Its k-mesh is 2×2 shifted for structures and 2×2 shifted for energies, which are extrapolated from a Gaussian smearing of 0.2 eV. Each energy had a search for lower electronic states. rev-vdW-DF2's also tested for a magnet, and the other methods have spin only where it found one. Wavenumbers are with the slab held still, so by the reduced mass the stretch of a bond to one of its atoms is too low, by up to about half where that atom is much the lighter. Reactants and products are each at their lowest found, and apart, from runs that aren't among those timed here. For a metal complex that any cycle doses, a whole silane, H2, O2, O3 and N2O, that is only among the forms in which it lands from the gas. Free molecules and solids were relaxed in rev-vdW-DF2 too, in cells and meshes of their own, and each method has one cutoff for them and the slab. Atoms count as bonded within 1.22 times the sum of their covalent radii plus 0.1 Å, and hollows of different stacking aren't told apart.", "search": "The learned potential PET-MAD began 32 scans, and refined the lowest, which it also tried at 24 other places. Another learned potential climbed from 32 copies of the lowest tops. DFT tried 3 of the lowest paths, and a lower one may exist. Moves between sites and conformers are taken to be faster than the step. One calculator jumped between all these structures, which is the likely cause of any warning on its trajectory's energy.", "known_errors": ["Against 15 barriers of small molecules on Ru, Rh, Ir and NiAl, derived from measurements (three are those of functionals that match molecular beams, one of them RPBE), the mean absolute error was 0.41 eV (46% of the mean size) in rev-vdW-DF2, 0.50 (55%) in r²SCAN+rVV10, 0.35 (39%) in optB88-vdW and 0.16 (18%) in RPBE. On average rev-vdW-DF2 put the 7 from the gas 0.56 eV (77%) too low, the 5 splittings on the surface 0.29 eV (31%) too low and the 3 recombinations 0.28 eV (22%) too high. In rev-vdW-DF2, 29 differences between them of over 0.2 eV (0.87 on average) were 58% off, and 86% had the right sign. So rev-vdW-DF2 missed our pass mark (0.2 eV and 25%, with differences under 50% off and 85% right in sign). RPBE met it. Trends between faces are barely tested. No measured case had a halogen, a precursor or a large ligand, or was on Mo or a silicide.", "In all 26 whole reactions that were checked against tabulated enthalpies (of metal halides, carbonyls and RuO₄), all four methods put the way from the gaseous precursor to the film too far uphill, by a mean 1.6 to 1.9 eV a molecule (47% to 57% of the mean size). Their spread doesn't show this error, and how it's shared among the steps is unknown.", "A random 162 steps were searched again on PET-MAD alone, about three times as hard and from another seed. In rev-vdW-DF2 its top was over 0.1 eV lower (about 14% of a typical barrier) in 24, and that much higher in 11. Only 10 of the lower ones were converged saddles that lead to the products, and those were at most 0.5 eV lower.", "As a test of the program alone, VASP made r²SCAN+rVV10 single points on the same structures for 1099 steps of smaller fragments without spin. Its barriers differed from our DFT code's by a mean 0.004 eV (0.6% of their mean size), and by at most 0.03."], "outcome": "The top is a saddle that was converged on DFT's forces, with a negative curvature along its mode. DFT relaxations from its two sides gave the structures before and after it. Those could stop at 0.05 eV/Å, so either may be a shelf and no true minimum.", "top_above_the_reactants_eV": {"rev-vdW-DF2": 0.71, "r²SCAN+rVV10": 0.72, "optB88-vdW": 0.72, "RPBE": 0.77, "range": "0.06 eV, 8% of their mean size (0.01 eV without RPBE)"}, "top_above_the_free_molecule_eV": {"rev-vdW-DF2": -1.86, "r²SCAN+rVV10": -1.98, "optB88-vdW": -1.8, "RPBE": 0.27, "range": "2.25 eV, 152% of their mean size (0.18 eV without RPBE)", "signs": "differ, but only by RPBE's"}, "reaction_energy_eV": {"rev-vdW-DF2": -1.55, "r²SCAN+rVV10": -1.62, "optB88-vdW": -1.43, "RPBE": -1.17, "range": "0.45 eV, 31% of their mean size (0.19 eV without RPBE)", "signs": "agree"}, "rates": {"about": "By transition-state theory, at kT/h over the highest in free energy of the top and the two sides, with no tunnelling, diffusion or count of equivalent paths. Where two fragments meet, a constant is per site, and is to be multiplied by both coverages. The adsorbate's atoms vibrate harmonically on a rigid slab, with imaginary modes and those under 50 cm⁻¹ raised to that, which understates the entropy of what is loosely bound.", "°C": [200, 300, 400], "forward": {"rev-vdW-DF2_zero_point_change_to_the_top_eV": -0.07, "rev-vdW-DF2_prefactor_over_the_top_at_300_°C_per_s": "7.2e+12", "log10_rate_constant_per_s": {"rev-vdW-DF2": [6.0, 7.3, 8.2], "r²SCAN+rVV10": [5.9, 7.2, 8.1], "optB88-vdW": [5.9, 7.2, 8.1], "RPBE": [5.4, 6.7, 7.7], "range": [0.6, 0.6, 0.5], "range_without_RPBE": [0.1, 0.1, 0.1]}}, "backward": {"rev-vdW-DF2_zero_point_change_to_the_top_eV": 0.0, "rev-vdW-DF2_prefactor_over_the_top_at_300_°C_per_s": "7.9e+12", "log10_rate_constant_per_s": {"rev-vdW-DF2": [-11.2, -7.0, -4.1], "r²SCAN+rVV10": [-12.0, -7.7, -4.6], "optB88-vdW": [-9.9, -6.0, -3.2], "RPBE": [-7.7, -4.2, -1.7], "range": [4.3, 3.5, 2.9], "range_without_RPBE": [2.1, 1.7, 1.4]}}, "from_the_gas": {"about": "Of an ideal gas that is trapped at every collision, and then either leaves or takes this step, on 15 sites a nm².", "collisions_per_site_and_s_at_10_Pa": [5700.0, 5100.0, 4700.0], "log10_chance_per_collision": {"rev-vdW-DF2": [0.0, 0.0, 0.0], "r²SCAN+rVV10": [0.0, 0.0, 0.0], "optB88-vdW": [0.0, 0.0, 0.0], "RPBE": [-8.2, -7.8, -7.4], "range": [8.2, 7.8, 7.4], "range_without_RPBE": [0.0, 0.0, 0.0]}}}, "in_rev-vdW-DF2": {"apart": {"Ti(C6H6)2*": "Ti to 1 Si; H to 1 Ti (×4); C to 1 Ti (×2); C to 3 Ti", "Ti(C6H6)*": "Ti to 3 Si and 3 Ti; C to 1 Ti (×2); C to 2 Ti", "C6H6*": "C to 1 Ti (×3); C to 2 Ti (×3)"}, "along_the_path": {"before": {"eV_against_the_top_on_the_structures_mesh": -0.71, "parting_Ti1–C22_Å": 2.28, "bonded": "Ti to 1 Si; H to 1 Ti (×4); C to 1 Ti (×2); C to 3 Ti"}, "top": {"eV_against_the_top_on_the_structures_mesh": 0.0, "parting_Ti1–C22_Å": 2.39, "bonded": "Ti to 1 Si and 2 Ti; C to 1 Ti (×3); H to 1 Ti (×3); C to 3 Ti"}, "after": {"eV_against_the_top_on_the_structures_mesh": -1.07, "parting_Ti1–C22_Å": 3.32, "bonded": "Ti to 3 Si and 4 Ti; C to 1 Si and 2 Ti; H to 1 Ti (×3); C to 1 Ti (×3); C to 3 Ti"}}, "at_the_top": {"bonds_to_the_slab_Å": {"Ti1–Si(s)": [2.62], "Ti1–Ti(s)": [3.26, 3.32], "C10–Ti(s)": [2.31], "H11–Ti(s)": [1.99], "C16–Ti(s)": [2.21], "C18–Ti(s)": [2.35, 2.37, 2.38], "H19–Ti(s)": [2.0], "C20–Ti(s)": [2.15], "H21–Ti(s)": [2.1]}, "own_bonds_Å": {"Ti1–C2": 2.46, "Ti1–C4": 2.42, "C2–C4": 1.42, "Ti1–C6": 2.42, "C4–C6": 1.41, "Ti1–C8": 2.4, "C6–C8": 1.4, "Ti1–C10": 2.32, "C8–C10": 1.44, "C10–H11": 1.16, "Ti1–C12": 2.41, "C2–C12": 1.39, "C10–C12": 1.44, "C14–C16": 1.39, "C16–C18": 1.49, "C18–H19": 1.15, "Ti1–C20": 2.58, "C18–C20": 1.54, "Ti1–C22": 2.39, "C20–C22": 1.42, "C14–C24": 1.4, "C22–C24": 1.41}, "bader_charge_e": -0.69, "bader_charges_e": {"Ti1": 1.34, "C2": -0.09, "C4": -0.12, "C6": -0.11, "C8": -0.14, "C10": -0.35, "C12": -0.13, "C14": -0.02, "C16": -0.24, "C18": -0.45, "C20": -0.37, "C22": -0.16, "C24": -0.06}, "work_function_eV": {"clean": 4.54, "with_it": 3.54}, "d_band_centre_of_the_bonded_atoms_when_clean_eV": 0.95, "moment_of_the_cell_μB": {"clean": 1.9, "with_it": 2.36}, "largest_move_of_a_slab_atom_Å": 0.32, "wavenumbers_cm-1": "107i 62 69 101 112 144 151 189 192 224 233 257 264 273 294 356 391 413 459 551 567 575 584 597 608 627 726 749 785 797 822 829 860 866 889 914 915 921 937 958 977 987 997 1045 1059 1116 1128 1142 1143 1167 1210 1219 1282 1294 1345 1356 1387 1406 1416 1444 1459 1487 1499 2180 2365 2714 2853 3050 3066 3071 3075 3094 3111 3113 3127", "structure_Å": "Ti1 0.00 0.00 2.14; C2 1.11 0.93 4.13; H3 1.92 0.50 4.72; C4 -0.24 0.65 4.45; H5 -0.48 -0.01 5.29; C6 -1.28 1.29 3.74; H7 -2.32 1.13 4.01; C8 -0.96 2.13 2.67; H9 -1.75 2.66 2.14; C10 0.40 2.29 2.22; H11 0.64 3.27 1.64; C12 1.44 1.71 3.02; H13 2.49 1.90 2.76; C14 2.43 -2.17 3.29; H15 3.39 -1.96 3.77; C16 2.44 -2.86 2.08; H17 3.35 -3.45 1.86; C18 1.17 -3.34 1.44; H19 1.03 -4.46 1.68; C20 -0.04 -2.58 2.01; H21 -1.02 -3.06 1.76; C22 -0.01 -2.07 3.34; H23 -0.93 -2.04 3.92; C24 1.25 -1.85 3.95; H25 1.29 -1.51 4.98; Ti(s) 1.10 2.22 0.02; Ti(s) -0.33 -2.41 -0.11; Si(s) 1.24 -0.37 -0.14; Ti(s) 2.78 -2.43 -0.06; Ti(s) 1.17 -5.00 -0.24"}}, "doubts": ["Some of these results are doubtful; see the notes after them."], "notes_on_the_results": {"doubts": ["Ti(C6H6)2* has no spin in r²SCAN+rVV10, which would make the slab a stronger magnet. Its energy includes rev-vdW-DF2's change with spin less the clean slab's, of -0.09 eV.", "Ti(C6H6)* has no spin in r²SCAN+rVV10, which would make the slab a stronger magnet. Its energy includes rev-vdW-DF2's change with spin less the clean slab's, of -0.04 eV.", "Ti(C6H6)* had the program's warning on its electronic state: unconfirmed state.", "C6H6* has no spin in r²SCAN+rVV10, which would make the slab a stronger magnet. Its energy includes rev-vdW-DF2's change with spin less the clean slab's, of -0.01 eV.", "C6H6* had the program's warning on its electronic state: unconfirmed state.", "The top has no spin in r²SCAN+rVV10, which would make the slab a stronger magnet. Its energy includes rev-vdW-DF2's change with spin less the clean slab's, of -0.04 eV."]}, "run_times": ["a search for a fragment's poses with the learned potential PET-MAD (115 atoms): 3,342 s on 16 vCPUs (Intel Xeon).", "a search for a step's saddles with the learned potential PET-MAD (115 atoms): 2,817 s on 16 vCPUs (AMD EPYC).", "rev-vdW-DF2 search for a saddle and its ends in our DFT code, with the learned potential PET-MAD choosing the steps, 2 runs (115 atoms): 6,004 to 7,484 s each on 16 vCPUs (Intel Xeon).", "rev-vdW-DF2 relaxation of a slab in our DFT code (90 atoms): 550 s on 16 vCPUs (Intel Xeon).", "rev-vdW-DF2 single point on a slab in our DFT code, with a search for lower electronic states, 5 runs (90 to 115 atoms): 37 to 2,031 s each on 16 vCPUs (AMD EPYC).", "r²SCAN+rVV10 single point on a slab in our DFT code, with a search for lower electronic states, 2 runs (90 to 115 atoms): 142 to 221 s each on 16 vCPUs (AMD EPYC).", "optB88-vdW single point on a slab in our DFT code, with a search for lower electronic states, 2 runs (90 to 115 atoms): 834 to 1,139 s each on 16 vCPUs (AMD EPYC, Intel Xeon).", "RPBE single point on a slab in our DFT code, with a search for lower electronic states, 2 runs (90 to 115 atoms): 375 to 937 s each on 16 vCPUs (AMD EPYC).", "searches for saddles and their ends with a learned potential, and not DFT (115 atoms): 29 s on one shared H100.", "rev-vdW-DF2 force constants of an adsorbate by finite differences in our DFT code, 5 runs (115 atoms): 1,397 to 3,021 s each on 16 vCPUs (AMD EPYC, Intel Xeon)."]}